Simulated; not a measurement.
{"formula": "Sn3GeO8", "space_group": "Immm", "property": "point defect", "of": {"defect": "O vacancy", "site": ["O", "8m", 0.2675, 0, 0.1874]}, "method": {"name": "DD-RSH-CAM supercell at one k-point, with the atoms relaxed from where r²SCAN left them after a search in PBEsol, and corrected for its size, with r²SCAN's changes of energy in a larger supercell of 252 atoms", "program": "VASP 6.6.1, with our DFT code for the band gap and the permittivities, and pydefect 0.10.1 for the correction", "known_error": "Seven anion vacancies' levels were 0.2 eV from measured ones on average; those tests had no larger supercell and no relaxation in the hybrid."}, "notes": ["An element's sites are numbered in the order in which the structure lists them.", "In our tests on nine oxides of Zn, Cd or main-group metals, DD-RSH-CAM's gap was always wider than the measured one, by 0.7 eV on average. So this gap may be too wide, and levels may lie nearer one edge or both than is given.", "The remaining notes are on the crystal's structure and ground state.", "The gap of an oxide of Zn, Cd, In or tetravalent Sn in r²SCAN is often half the real one."], "caution": "Some of these results are doubtful; see the notes after them.", "structure": {"cell": {"a": 6.239, "b": 6.609, "c": 6.627}, "sites": [["Sn", "2a", 0, 0, 0], ["Sn", "4f", 0.2494, 0.5, 0], ["Ge", "2b", 0, 0.5, 0.5], ["O", "4g", 0, 0.3028, 0], ["O", "4h", 0, 0.2028, 0.5], ["O", "8m", 0.2675, 0, 0.1874]], "relaxed_in": "r²SCAN", "starting_structure": "an ordered model of a disordered alloy, made by putting other elements into a structure from the Materials Project or the Crystallography Open Database and relaxing it with the learned potential PET-OMat"}, "values": {"host_band_gap_eV": 4.2, "stable_charges": null, "transition_levels": [{"charges": "+2/0", "above_valence_band_eV": null, "below_conduction_band_eV": null}]}, "ground_state": {"method": "r²SCAN", "program": "our DFT code", "energy_above_hull_meV_per_atom": 35, "magnetic_order": "none"}, "notes_on_the_results": {"notes": ["Charges from +2 to 0 were calculated, in a supercell of 96 atoms whose images lie 11.2 Å apart. There, at one mean-value k-point, away from Γ, VASP relaxed 19 defect structures with PBEsol, and then, with r²SCAN, the best at each charge that the defect held. A relaxation stops, often at its first step in the second functional, once it is predicted to gain under 4 meV more in the first or 8 meV in the second, and that gain is counted. One that runs out of steps may have up to 50 meV left. The size correction (after Kumagai and Oba) uses a static permittivity of 10.2 to 13.8 by axis. Each of three sites of O had its own search through the charges. The numbers here are for the site O3, on which the defect costs least in r²SCAN, to within 0.1 eV, in mid-gap.", "VASP then relaxed the perfect cell and three of the defect's structures in DD-RSH-CAM, on the same lattice. The perfect cell's atoms moved by up to 0.01 Å, which gained 0.06 eV, and the defect's structures were given the same moves beforehand. The valence-band top is the perfect cell's highest level, moved by r²SCAN's step from its k-point to the true top. The gap of 4.20 eV is DD-RSH-CAM's by our DFT code on r²SCAN's structure, plus the 0.04 eV by which relaxing widened it at the cell's k-point. These values leave out spin–orbit coupling, which hardly changes the ground state's gap. DD-RSH-CAM's share of exact exchange falls from 100% at short range to 24% at long range, which is the inverse of the crystal's electronic permittivity, and is half way between at 0.3 Å.", "With r²SCAN, VASP also relaxed the states that are stable or nearly so in a larger supercell, of 252 atoms whose images lie 14.6 Å apart, and corrected them likewise. That changed their energies by −0.08 eV at +2 and −0.02 eV at 0. DD-RSH-CAM wasn't run in that cell, and its energies at those charges are given the same changes.", "As the Fermi level rises through the gap, the defect's charge seems to go from +2 to 0. (+2/0) isn't settled: at a charge of +1, the search for a trapped electron found only one that has at most a quarter of its orbital on any one atom, and whose depth this method can't give. Such a carrier can still be a small polaron that one atom shares with its neighbours. By r²SCAN or r²SCAN+rVV10, with the self-interaction taken out, most that we examined had over two thirds of their orbital on seven atoms. Whatever that state's energy, the charges +2 and 0 cross 3.65 eV above the valence-band top and 0.56 eV below the conduction-band bottom. The charge of 0 may not be stable at all, since the state at a charge of +1 may lie lower. No negative state was found to be stable in the gap.", "Counting from the valence-band top, the study from r²SCAN's energies, in HSE06's gap of 2.9 eV, has (+2/0) unsettled at 2.50 eV. Not all of that study's levels are settled.", "At a charge of +2, its nearest Ge (at first 1.90 Å away) moves about 0.3 Å outwards, and its 2 nearest Sn (at first 2.08 Å away) move about 0.25 Å outwards. At a charge of 0, its nearest Ge (at first 1.90 Å away) moves about 0.25 Å outwards, and its 2 nearest Sn (at first 2.08 Å away) move about 0.2 Å inwards.", "The defect's own relaxation in DD-RSH-CAM gained 0.07 eV at +2 and 0.04 eV at 0.", "No run was made at a negative charge, since the search stops where PBEsol shows no level of the defect's own for more electrons, so such a state isn't ruled out.", "The levels on the other sites are only for information, and are from r²SCAN's energies in the first supercell, counted from HSE06's valence-band top. On O2 it costs 0.35 eV more in mid-gap, and has (+2/+1) at 2.06 eV; (+1/0) at 2.09 eV. On O1 it costs 0.68 eV more in mid-gap, and has (+2/+1) at 1.95 eV; (+1/0) at 2.06 eV.", "These further numbers aren't settled. A state at a charge of +1 isn't counted, since a carrier is held only weakly or loosely, and a distortion that wasn't calculated might trap it. If it is counted, then by DD-RSH-CAM's own states, at +2, +1 and 0, the metastable (+2/+1) lies 0.47 eV below the conduction-band bottom, and the uncounted state at a charge of +1 misses being stable by 0.09 eV."]}, "run_times": {"this_property": ["Our DFT code, r²SCAN DFPT permittivity and Born charges with their ground state (12 atoms, 108 k-points, further k-points of its own for the field's response): 31 s on 16 vCPUs (AMD EPYC).", "Our DFT code, RPA@r²SCAN dielectric matrix at one q-point with its ground state (12 atoms, 4 k-points, 1,226 empty bands, 150 eV screening cutoff): 13 s on 16 vCPUs (AMD EPYC).", "Our DFT code, DD-RSH-CAM single point (12 atoms, 4×4×4 k-mesh): 23 s on 16 vCPUs (AMD EPYC).", "Our DFT code, r²SCAN single point (12 atoms, 4×4×4 k-mesh): 4 s on 4 vCPUs (AMD EPYC).", "Our DFT code, HSE06 single point (12 atoms, 4×4×4 k-mesh): 16 s on 16 vCPUs (AMD EPYC).", "Our DFT code, r²SCAN single point with band energies (12 atoms, 5×5×5 k-mesh, bands at 4 k-points): 7 s on 4 vCPUs (AMD EPYC).", "Our DFT code, r²SCAN DFPT Γ-point phonons, permittivity and Born charges with their ground state (12 atoms, 108 k-points, further k-points of its own for the field's response): 29 s on 16 vCPUs (AMD EPYC).", "pydefect, finite-size charge corrections, 27 runs: 2 to 5 s each on 4 vCPUs, summing to 76 s.", "Its runs, timed or not, include those on the perfect crystal, and the semilocal search for the defect's structures."]}}